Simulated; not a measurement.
{"formula": "Na2Ti3O7", "space_group": "P2_1/m", "property": "the gap and the moments in a hybrid functional", "method": {"name": "a hybrid functional, starting from the crystal as relaxed in r²SCAN", "program": "dft", "settings": {"hybrid": "r2SCANh"}, "run_in": "r²SCANh", "as_run": ["The DFT code calculated the crystal as relaxed in r²SCAN, with no atom moved, in r²SCANh, which has 10% exact exchange at every range, with the rest of exchange and correlation from r²SCAN."], "in_general": "Bands and any moments are made self-consistent in the hybrid from the ground state's magnetic order, with atoms held and without spin–orbit coupling. The less a crystal screens, the more exact exchange it needs. In our tests against 125 nonmagnetic solids' measured gaps, HSE06 was mostly nearer where PBE0 gave under 5 eV, which averaged 0.5 too wide. PBE0 was nearer above. Beyond 6.5 eV both fell short. The DFT code gives the levels and the moments, and our own scripts find the band edges among them."}, "notes": ["The DFT code calculated the crystal as relaxed in r²SCAN, with no atom moved, in r²SCANh, which has 10% exact exchange at every range, with the rest of exchange and correlation from r²SCAN."], "values": {"band_gap_by_r²SCANh_in_eV": 4.48}, "structure": {"cell": {"a": 8.551, "b": 3.784, "c": 9.137, "beta": 101.72}, "sites": [["Na", "2e", -0.0015, 0.25, 0.1585], ["Na", "2e", 0.1811, 0.25, 0.5854], ["Ti", "2e", 0.5313, 0.25, 0.2802], ["Ti", "2e", 0.6473, 0.25, 0.985], ["Ti", "2e", 0.7496, 0.25, 0.6763], ["O", "2e", 0.3034, 0.25, 0.3171], ["O", "2e", 0.415, 0.25, 0.0436], ["O", "2e", 0.5153, 0.25, 0.7535], ["O", "2e", 0.6497, 0.25, 0.4626], ["O", "2e", 0.7189, 0.25, 0.1876], ["O", "2e", 0.8255, 0.25, 0.9087], ["O", "2e", 0.9445, 0.25, 0.6532]], "relaxed_in": "r²SCAN", "starting_structure": "a measured one from the Crystallography Open Database"}, "notes_on_the_results": {"notes": ["Band gap (r²SCANh): 4.48 eV, indirect, from Γ to the zone-boundary point k = (0, 0, 0.5). The least direct gap is 4.50 eV, at Γ. r²SCAN's own gap is 3.57 eV, and its least direct gap is 3.58 eV. Here k is in the reciprocal axes of the conventional cell."]}, "run_times": {"this_calculation": ["r²SCANh single point with band energies (24 atoms, 30 k-points, bands at 7 k-points): 87 s on 16 vCPUs (AMD EPYC)."]}}